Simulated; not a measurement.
{"formula": "InTe", "space_group": "Fm-3m", "property": "lattice thermal conductivity", "of": {"temperature_K": 300}, "method": {"name": "the phonons' Boltzmann equation with three-phonon, four-phonon and isotope scattering but none by electrons, and wave-like tunnelling between branches, on forces from r²SCAN+rVV10", "program": "The DFT code, phono3py 4.13 and FourPhonon 1.3, with our own scripts for the force constants", "known_error": "In our test on six metals, against the lattice's part in published calculations that have the electrons' scattering, three came within 15% and three were about 2 to 4 times too high, and four carbides and nitrides that we checked for their high values were 4 to 9 times too high."}, "notes": ["The conductivity is a mean over directions, for the perfect lattice as it is at 0 K, whether or not that survives to this temperature.", "The force constants were fitted to the forces in 72 randomly displaced supercells, without the long-range forces of Born charges, which need a gap.", "The strongest bonds set the cubic forces' share, which says little of a loosely held atom.", "The carriers' medians are weighted by the heat that each mode carries, and that of the free path needn't be the product of the other two. These medians follow whichever modes still carry the heat, so more scattering can raise them.", "Branches are counted from the lowest at each wavevector.", "The phonons' mesh has 9,261 wavevectors, and a listed mode's share of the heat is that of all its equivalent wavevectors together. The modes nearest Γ also stand for the longer waves that the mesh misses, so their shares, and those of the lowest frequencies, depend on the mesh. The four-phonon rates are sampled at random, so the lifetime and share of a mode that is scattered mostly that way can be far off.", "Tunnelling between branches is in the conductivity, and is left out of the shares of the heat and of the medians. Tunnelling isn't calculated again for any figure in grains, with one isotope or without four-phonon scattering.", "The grains' walls are taken to scatter every phonon.", "The heat capacity and the diffusivity too are the vibrations' alone.", "The supercells' electrons are smeared by 0.2 eV, which weakens any anomaly that comes from the Fermi surface.", "Wavevectors q are in the reciprocal axes of the conventional cell.", "The values leave out spin–orbit coupling.", "The remaining notes are on the crystal's structure and ground state.", "The measured crystal that matches it was made under high pressure, and may be only metastable at normal pressure.", "A real form can lie above another if it is made at high pressure or temperature. DFT can also misrank two forms, as r²SCAN puts rutile above anatase, and hcp Co above bcc."], "caution": "The crystal's structure or ground state is in some doubt; see the notes after the results.", "values": {"conductivity_W_per_m_K": 3.5, "isotopically_pure_conductivity_W_per_m_K": 3.6, "conductivity_in_100_nm_grains_W_per_m_K": 3.0, "lattice_thermal_diffusivity_mm2_per_s": 2.6, "isochoric_heat_capacity_MJ_per_m3_K": 1.38, "heat_carriers": {"median_free_path_nm": 9.8, "median_speed_km_per_s": 1.8, "median_lifetime_ps": 4.5, "percent_of_heat_capacity_that_carries_half_the_heat": 11}, "frequency_below_which_heat_is_carried_cm-1": {"50%": 57, "90%": 86}, "percent_of_heat_by_frequency_cm-1": {"0 to 10": 2, "10 to 20": 7, "20 to 30": 9, "30 to 40": 10, "40 to 50": 13, "50 to 60": 12, "60 to 70": 13, "70 to 80": 15, "80 to 90": 12, "90 to 100": 3, "over 100": 3}, "percent_of_heat_by_branch": {"1": 25, "2": 32, "3": 38, "4": 2, "5": 1, "6": 2}, "modes_that_carry_the_most_heat": [{"branch": 3, "at": "q = (1/21, 1/21, 1/21)", "equivalent_wavevectors": 8, "frequency_cm-1": 13, "speed_km_per_s": 2.9, "lifetime_ps": 92, "percent_of_heat": 2.5}, {"branch": 1, "at": "q = (2/21, 2/21, 0)", "equivalent_wavevectors": 12, "frequency_cm-1": 10, "speed_km_per_s": 1.4, "lifetime_ps": 130, "percent_of_heat": 1.0}, {"branch": 2, "at": "q = (2/21, 0, 0)", "equivalent_wavevectors": 6, "frequency_cm-1": 7, "speed_km_per_s": 1.4, "lifetime_ps": 210, "percent_of_heat": 0.9}, {"branch": 1, "at": "q = (2/21, 0, 0)", "equivalent_wavevectors": 6, "frequency_cm-1": 7, "speed_km_per_s": 1.4, "lifetime_ps": 210, "percent_of_heat": 0.9}, {"branch": 1, "at": "q = (4/21, 2/21, 0)", "equivalent_wavevectors": 24, "frequency_cm-1": 16, "speed_km_per_s": 1.4, "lifetime_ps": 72, "percent_of_heat": 0.9}, {"branch": 1, "at": "q = (5/21, 1/7, 1/21)", "equivalent_wavevectors": 48, "frequency_cm-1": 22, "speed_km_per_s": 1.5, "lifetime_ps": 28, "percent_of_heat": 0.7}, {"branch": 3, "at": "q = (1/7, 1/21, 1/21)", "equivalent_wavevectors": 24, "frequency_cm-1": 27, "speed_km_per_s": 3.3, "lifetime_ps": 7.8, "percent_of_heat": 0.7}, {"branch": 2, "at": "q = (5/21, 1/21, 1/21)", "equivalent_wavevectors": 24, "frequency_cm-1": 20, "speed_km_per_s": 1.8, "lifetime_ps": 32, "percent_of_heat": 0.6}], "heat_capacity_weighted_anharmonic_linewidth_percent_of_frequency": 2.5, "cubic_forces_at_classical_thermal_displacements_percent_of_harmonic": 28, "four_phonon_percent_of_heat_carrying_phonons_scattering": 21, "tunnelling_percent_of_conductivity": 2}, "measured": ["Measured on InTe (I4/mcm): thermal conductivity 0.5 W/(m K) (300 K, lattice part, approximate).", "Measured on InTe (I4/mcm): thermal conductivity 1 W/(m K) (300 K)."], "structure": {"cell": {"a": 6.19}, "sites": [["In", "4a", 0, 0, 0], ["Te", "4b", 0.5, 0.5, 0.5]], "relaxed_in": "r²SCAN+rVV10", "starting_structure": "a measured one from the Crystallography Open Database"}, "ground_state": {"method": "r²SCAN+rVV10", "program": "dft", "energy_above_hull_meV_per_atom": 48, "magnetic_order": "none"}, "notes_on_the_results": {"notes": ["In r²SCAN+rVV10 the crystal has no gap, or one of under 0.1 eV. Heat that electrons carry, which is most of a good metal's, is left out, and so is their scattering of phonons. In our test, InAs, InSb and black phosphorus, whose calculated gaps are under 0.1 eV, came within 13% of their measured conductivities. Cu, TiC and θ-TaN came within 15% of the lattice's part in published calculations that have that scattering, but W was 4 times as high. Al was about 2 to 3.5 times as high as published even without it. TiN, HfN, TaC and NbC, which were checked for their high values, were 4 to 9 times as high as published lattice parts.", "The conductivity would be 40% higher without four-phonon scattering, and unchanged in the relaxation-time approximation.", "Our own correction for the longest sound waves, which phono3py's mesh samples poorly, gives 3% of the conductivity.", "A separate calculation of its harmonic spectrum, by frozen waves, found no imaginary mode at its own wavevectors.", "The remaining notes are on the crystal's structure and ground state.", "The crystal lies 48 meV per atom above another structure of this formula, one built by analogy with a form of InSe, in space group R3m."]}, "run_times": {"this_property": ["Drawing of randomly displaced supercells: 1 s on 4 vCPUs (AMD EPYC).", "r²SCAN+rVV10 single point, 76 runs: from 18 s (18 atoms, 72 k-points) to 59 s (32 atoms, 72 k-points) on 16 vCPUs, summing to 42 min.", "phono3py and FourPhonon, phonon Boltzmann transport with three-phonon scattering and randomly sampled four-phonon processes, after a fit of force constants to given forces (2 atoms, 9,261 three-phonon q-points): 1.9 min on 16 vCPUs (AMD EPYC).", "Together these used 12 vCPU-hours."]}}